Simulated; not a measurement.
{"formula": "LaMn3Rh4O12", "space_group": "Im-3", "property": "band gap", "method": {"name": "HSE06, without phonons or spin–orbit coupling", "program": "dft", "known_error": "In our tests on 44 magnetic insulators of 3d metals, HSE06 missed the measured gap, mostly an edge of absorption, by 0.7 eV on average, and was usually too wide."}, "notes": ["Whether the gap is direct is judged in the zone of the magnetic cell, which is twice as large as the crystal's primitive cell and folds its bands.", "The remaining notes are on the crystal's structure and ground state.", "r²SCAN+U can choose the wrong magnetic order, or give one to a crystal that really has none."], "structure": {"cell": {"a": 7.531}, "sites": [["La", "2a", 0, 0, 0], ["Mn", "6b", 0, 0.5, 0.5], ["Rh", "8c", 0.25, 0.25, 0.25], ["O", "24g", 0, 0.1722, 0.3127]], "relaxed_in": "r²SCAN+U (U = 1.7 eV on Mn)", "starting_structure": "a calculated one from the Open Quantum Materials Database"}, "values": {"band_gap_eV": 2.35, "gap_type": "direct", "least_direct_gap_eV": 2.35, "sizes_of_the_largest_moments_within_atomic_spheres_μB": {"Mn": 3.36}}, "ground_state": {"method": "r²SCAN+U", "program": "dft", "energy_above_hull_meV_per_atom": 0, "band_gap_eV": 0.83, "magnetic_order": "antiferromagnetic"}, "run_times": {"this_property": ["HSE06 single point with band energies (40 atoms, 3×3×3 k-mesh, bands at 1 k-point, spin-polarised): 73 s on 32 vCPUs (AMD EPYC)."]}}